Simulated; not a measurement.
{"formula": "Pr2NiGa12", "space_group": "P4/nbm", "property": "Bader charges", "method": {"name": "r²SCAN, with Bader's analysis of the density", "program": "our DFT code", "known_error": "In our tests on ten compounds of lanthanides with 4f in the core, our DFT code's charge on the lanthanide was 0.03 to 0.08 e higher than VASP's, and no other element's differed by more."}, "notes": ["Sites are numbered by element in the order of the structure's list, and are given only where an element's atoms differ by 0.05 e or more.", "A Bader charge is not an oxidation state: in a salt it's usually smaller, and in an alloy it also counts how the atoms share the space.", "Our own script averages the atoms' charges, and gives any maximum of the density on a bond between two like atoms of a non-metal or metalloid to those atoms.", "Electrons between the atoms, as in an electride, count as an atom's unless the density has a maximum there.", "The remaining notes are on the crystal's structure and ground state.", "Pr is calculated as trivalent, with its 4f electrons held in the core, so their moment and levels are left out. Its PAW file is pslibrary's, regenerated with an added f projector that was set by agreement with VASP."], "structure": {"origin_choice": 2, "cell": {"a": 6.031, "c": 15.35}, "sites": [["Pr", "4h", 0.75, 0.25, 0.2433], ["Ni", "2c", 0.75, 0.25, 0], ["Ga", "4g", 0.25, 0.25, 0.1815], ["Ga", "4g", 0.25, 0.25, 0.3413], ["Ga", "8m", 0.0003, 0.9997, 0.0829], ["Ga", "8m", 0.0738, 0.9262, 0.5709]], "relaxed_in": "r²SCAN", "starting_structure": "a calculated one from the Materials Project"}, "values": {"mean_charges_e": {"Pr": 1.43, "Ni": -0.57, "Ga": -0.19}, "charges_of_unlike_sites_e": {"Ga1": -0.6, "Ga2": -0.43, "Ga3": 0.02, "Ga4": -0.07}, "mean_basin_volumes_Å3": {"Pr": 21.4, "Ni": 14.5, "Ga": 18.5}}, "ground_state": {"method": "r²SCAN", "program": "our DFT code", "energy_above_hull_meV_per_atom": 0, "magnetic_order_without_4f_moments": "none"}, "run_times": {"this_property": ["Our DFT code, r²SCAN single point with Bader charges (30 atoms, 192 k-points): 48 s on 16 vCPUs (AMD EPYC)."]}}